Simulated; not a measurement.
{"formula": "V2CoGa", "space_group": "P4/mmm", "property": "optical response and colour of a metal", "method": {"name": "r²SCAN", "program": "dft", "known_error": "In our tests on 21 metals, its reflectance near 633 nm missed the measured one by 4 percentage points in the median, but by 19 to 28 in copper, TiN and AuAl₂, and in an earlier test by 38 in VN."}, "notes": ["The spectrum is that of independent particles, without local fields or spin–orbit coupling. The free electrons' damping isn't calculated, but taken as 0.1 eV. The transitions between bands are smeared by 0.1 eV, and their lifetimes, which would smooth peaks and dips, are left out.", "A reflectance is a flat surface's at normal incidence, and the colour is that of its mirror reflection in daylight. They and ε are means over polarisations. The film is free-standing and has that mean ε, and the sunlight is AM1.5G. The sphere is far smaller than the wavelength, and a value for a range is a mean over photon energy.", "These are the figures of the magnetic order that is given, and can change much with that order. The plasma energy and colour can be far off if the moments are false.", "The lowest plasmon is taken as the first energy at which ε₁ rises through zero with an ε₂ under 2, or under 5 if that zero is sharp. The strongest peak of energy loss can lie far higher. Over 8 eV ε₁ often grazes zero, so the plasmon can be many eV wide, and another zero could have counted. Its energy hasn't been tested against measurement.", "The remaining notes are on the crystal's structure and ground state.", "r²SCAN puts the magnetic metals Cr, Fe and Co too low in energy beside many of their compounds, so one that has been made can seem unstable, most of all where that element is among its competing phases.", "r²SCAN can give a metal moments that are too large, or that the real one lacks, and can choose the wrong order."], "values": {"unscreened_plasma_energy_of_free_electrons_eV": 3.96, "least_unscreened_plasma_energy_over_polarisations_eV": 3.86, "polarisation_of_plasmon_and_onset": "none, as they are those of the mean ε", "lowest_plasmon_eV": 17.67, "interband_onset_eV": null, "reflectance_percent": {"450 nm": 58, "550 nm": 56, "633 nm": 58, "650 nm": 58}, "permittivity_at_633_nm": {"ε1": 0.47, "ε2": 26}, "interband_ε2": {"0.5 eV": 79, "0.75 eV": 48, "1 eV": 34, "1.25 eV": 29, "1.5 eV": 29, "2 eV": 26, "3 eV": 16, "5 eV": 9.3}, "colour_CIELAB": {"L*": 80, "a*": 2, "b*": -1, "C*": 2}, "sunlight_absorbed_by_an_opaque_piece_percent": 40, "daylight_through_a_10_nm_film_percent": 19, "width_of_hyperbolic_range_eV": 0.0, "absorption_of_a_small_sphere_in_water_um2_per_um3": {"400 to 700 nm": 12, "700 to 1350 nm": 4.7}, "mean_interband_ε2_from_800_to_2500_nm": 40}, "structure": {"cell": {"a": 3.62, "c": 3.885}, "sites": [["V", "2e", 0, 0.5, 0.5], ["Co", "1a", 0, 0, 0], ["Ga", "1c", 0.5, 0.5, 0]], "relaxed_in": "r²SCAN", "starting_structure": "a calculated one from the Alexandria database"}, "ground_state": {"method": "r²SCAN", "program": "dft", "energy_above_hull_meV_per_atom": 67, "magnetic_order": "antiferromagnetic"}, "notes_on_the_results": {"notes": ["The free electrons' plasma energy is 3.96 eV (4.0 across c and 3.9 along c). The mean ε₁ first rises through zero at 1.23 eV, but with an ε₂ of 30 that is too damped to count as a plasmon. The lowest zero that is sharp, or has little loss, is the plasmon at 17.67 eV.", "Up to 8 eV, the mean ε₂ of the transitions between bands has a local peak of 9.6 at 4.8 eV. It is already over 1 at 0.3 eV, the lowest energy that is looked at, so no onset is given. A clear window, in which it stays under 1 just above the plasmon, is looked for only where the plasmon lies under 5 eV.", "At 633 nm, by axis, ε is 1.5 + 27i across c and −1.5 + 24i along c.", "The absorption of a small sphere of it in water has no strong, clear peak between 0.5 and 5 eV, but rises to 53 μm² per μm³ by 5 eV. The sphere's plasmon needs ε₁ near −3.5 and a small ε₂.", "From 1.79 eV to 2.53 eV, ε₁ is negative for one polarisation and positive for another, and that is the widest of several such stretches. But to count as hyperbolic it has to be larger in size than ε₂ in both, and no such range is 0.05 eV wide. Within that stretch it comes nearest at 1.95 eV, where ε is 1.5 + 27i across c and −1.4 + 24i along c."]}, "run_times": {"this_property": ["r²SCAN single point with independent-particle optics (8 atoms, 10×10×10 k-mesh, 120 bands, k·p interpolation between the k-points, spin-polarised): 4.0 min on 4 vCPUs (Intel Xeon)."]}}